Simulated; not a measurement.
{"formula": "Zn2BeO3", "space_group": "Imm2", "property": "point defect", "of": {"defect": "Be vacancy"}, "method": {"name": "r²SCAN supercell at one k-point, searched from several starting structures in PBEsol, corrected for its size, and set against HSE06's band edges", "program": "VASP 6.6.1, with our DFT code for the band edges and the permittivity, and pydefect 0.10.1 for the correction", "known_error": "This sort of defect wasn't checked systematically, but donors' levels deeper than 0.1 eV were 0.4 eV from measured ones on average, and anion vacancies' 0.6 eV, and localised holes were up to 0.8 eV too deep; formation energies were 0.5 eV off for Schottky and Frenkel pairs, nearly all in halides, and a like calculation of neutral oxygen vacancies was 0.8 eV off."}, "notes": ["Charges from +4 to −2 were calculated, in a supercell of 96 atoms whose images lie 10.6 Å apart. There, at one mean-value k-point, away from Γ, VASP relaxed 49 defect structures with PBEsol, and then, with r²SCAN, the best at each charge that the defect held. A relaxation stops, often at its first step in the second functional, once it is predicted to gain under 4 meV more in the first or 8 meV in the second, and that gain is counted. One that runs out of steps may have up to 50 meV left. The size correction (after Kumagai and Oba) uses a static permittivity of 8.0 to 10.5 by axis.", "At a charge of 0 or above, the vacancy's holes can bond the anions around it in many ways. So further starting structures brought those anions together, or moved one towards the empty site. The most promising new structures, if any, were also relaxed in r²SCAN, and count where it finds them clearly lower. A still lower one isn't ruled out.", "Each charge's spin was chosen at a k-point that splits degenerate levels, and in PBEsol unless another came close there, so a higher one may be the true one. Only the nearest neighbours are listed, so longer bonds may be left out. HSE06 often makes so wide a gap too narrow, by a few tenths of an eV or, in the widest, by over 2 eV, so levels may lie further from one edge or both than is given, and one just inside the true gap may be missed. The edges' error also passes into the formation energies of charged states, and of those with a shallow or localised carrier.", "The remaining notes are on the crystal's structure and ground state.", "The gap of an oxide of Zn, Cd, In or tetravalent Sn in r²SCAN is often half the real one."], "caution": "Some of these results are doubtful; see the notes after them.", "values": {"host_band_gap_eV": 3.57, "stable_charges": null, "transition_levels": [{"charges": "+2/0", "above_valence_band_eV": null, "below_conduction_band_eV": null}, {"charges": "0/-1", "above_valence_band_eV": null, "below_conduction_band_eV": null}, {"charges": "-1/-2", "above_valence_band_eV": 1.84, "below_conduction_band_eV": 1.73, "kind": "hole localised at the defect"}], "formation_energy_with_fermi_level_at_valence_band_top_eV": {"+2": null, "0": null, "-1": 4.94, "-2": 6.79}, "formation_energy_with_fermi_level_in_mid_gap_eV": 3.16, "growth_for_these_energies": {"favours_the_defect": "most", "chemical_potentials_from_elements_at_0_K_eV": {"Be": -4.86}, "in_equilibrium_with": ["the phases into which the crystal would decompose, in its place", "O₂ gas at 1000 K and 1 bar", "solid BeO from the Materials Project"]}, "opposite_growth": {"chemical_potentials_from_elements_at_0_K_eV": {"Be": -2.68}, "in_equilibrium_with": ["the phases into which the crystal would decompose, in its place", "elemental Zn", "solid BeO from the Materials Project", "solid ZnO from the Materials Project"], "adds_to_formation_energy_eV": 2.17}, "unpaired_electrons": {"+2": null, "0": 2, "-1": 1, "-2": 0}, "capture_of_a_carrier": {"charge_before": -1, "captures": "electron", "zero_phonon_line_eV": 1.73, "relaxation_energy_eV": 0.67, "mean_phonon_energy_meV": 57, "huang_rhys_factor": 11.6, "classical_barrier_to_nonradiative_capture_eV": 0.42, "emission_peak_if_radiative_eV": 1.06, "emission_width_at_300_K_eV": 0.51}}, "structure": {"cell": {"a": 2.985, "b": 9.104, "c": 4.371}, "sites": [["Zn", "4d", 0, 0.3382, 0], ["Be", "2a", 0, 0, 0.0028], ["O", "2b", 0, 0.5, 0.298], ["O", "4d", 0, 0.1483, 0.2114]], "relaxed_in": "r²SCAN", "starting_structure": "a calculated one from the Alexandria database"}, "ground_state": {"method": "r²SCAN", "program": "our DFT code", "energy_above_hull_meV_per_atom": 64, "magnetic_order": "none"}, "notes_on_the_results": {"notes": ["Aligned by the mean electrostatic potential, HSE06's valence-band top lies 0.93 eV below r²SCAN's, and its conduction-band bottom 0.32 eV above r²SCAN's, whose gap is 2.33 eV with the supercell's settings. Unless it is said below, a deep level stays put while those edges move, so its depth changes by that edge's shift.", "The level (0/−1) isn't settled, since if the localised hole comes out too deep, it comes out too near the valence band. At the level (−1/−2) the hole is localised on a single O (one with 3 Zn neighbours). Its energy is taken from the orbital that it empties, in the distorted cell with that orbital filled, since r²SCAN would spread it out, and moves with the valence-band top from r²SCAN to HSE06. It isn't clear whether one of its orbitals shifts with a band edge from r²SCAN to HSE06, which leaves its donor level unsettled.", "At a charge of −2, its 4 nearest O (at first 1.63 to 1.74 Å away) move by 0.2 to 0.5 Å outwards. At a charge of 0, with two unpaired electrons and 60% of the atoms' spin on four O, its 4 nearest O (at first 1.63 to 1.74 Å away) move by 0.2 to 0.4 Å outwards. At a charge of +2, with two unpaired electrons and 62% of the atoms' spin on three O, one O atom nearby moves 1.0 Å towards the site, and then has 1 O at 1.42 Å. At a charge of −1 the defect has the localised hole. 66% of its orbital is on one O. The O's 3 bonds to Zn, of 1.87 Å, lengthen by 0.06 Å.", "These energies put the crystal 64 meV per atom above its competing phases of other formulas, so it is taken as level with them, which narrows the chemical potentials' range or fixes them.", "At a charge of −1 the defect can capture an electron from the conduction-band bottom, which frees 1.73 eV. The atoms then move, by 2.1 amu^½ Å in mass-weighted distance, and give 0.67 eV to phonons, so the emission peaks at 1.06 eV. Of that relaxation, 0.28 eV is the correction for the cell's size, mostly for the ions' polarisation beyond it. The motion and its forces are only those within the cell. By the forces that set off that motion, the phonons' mean energy is 57 meV, and so the Huang–Rhys factor is 12. That makes the band 0.46 eV wide at half its height in the cold, and 0.51 eV at 300 K. The two states' parabolas cross 0.42 eV up, which is the classical barrier to capture without light. Any error in HSE06's gap passes into these energies. Stiff modes rule the phonons' mean energy, so the Huang–Rhys factor is a lower bound. In our tests in GaN, this method's emission peaks were 0.15 to 0.9 eV too low.", "This method gives each carrier all of its band edge's move from r²SCAN to HSE06, or none of it, though a carrier may really take a part. Carriers that several atoms near the defect share are given none, which may leave the calculated state too low at a charge of +3, +2, +1 and 0. So the energy at a charge of +3, +2, +1 or 0 turns on that, and isn't settled. That leaves the list of stable charges and the levels (+2/0) and (0/−1) unsettled.", "These numbers aren't settled, and are only for information. The charges that came out stable are +2, 0, −1 and −2. Counted from the valence-band top, the runs put the level (+2/0) at 0.09 eV and the level (0/−1) at 1.27 eV.", "O₂ is taken as no richer than at 1000 K and 1 bar, and all else is at 0 K. With the Fermi level less than 0.18 eV below the conduction-band bottom its energy is below zero, so it would form until it had pushed the Fermi level back. No growth is in equilibrium with so unstable a crystal. Its own atoms' chemical potentials are on average 0.06 eV higher than those that are used, and one element's may be many times that, which would shift the formation energies, but not the levels.", "Separate calculations, on this crystal or similar ones, suggest that, at a charge of +4 or +2, the vacancy may have a lower structure than this search found, in which an atom of another element has left its own site for the empty one. So the values that this is estimated to change most aren't given, and others may be off by some tenths of an eV. The other values and notes are for the structures that were found, which may persist behind a barrier that wasn't calculated."]}, "run_times": {"this_property": ["Our DFT code, r²SCAN single point (6 atoms, 144 k-points): 5 s on 4 vCPUs (Intel Xeon 6975P-C).", "Our DFT code, HSE06 single point (6 atoms, 144 k-points): 10 s on 16 vCPUs (AMD EPYC).", "Our DFT code, r²SCAN single point with band energies (6 atoms, 384 k-points, bands at 4 k-points): 4 s on 4 vCPUs (AMD EPYC).", "Our DFT code, r²SCAN DFPT Γ-point phonons, permittivity and Born charges with their ground state (6 atoms, 243 k-points, further k-points of its own for the field's response): 36 s on 4 vCPUs (Intel Xeon 6975P-C).", "pydefect, finite-size charge corrections, 59 runs: 2 to 5 s each on 4 vCPUs (AMD EPYC), summing to 2.9 min.", "Its runs, timed or not, include those on the perfect crystal, and any on an element, but not those behind its hull of competing phases."]}}